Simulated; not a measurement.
{"formula": "VFe2Pd", "space_group": "P4/mmm", "property": "plasma frequency and Fermi velocity", "method": {"name": "r²SCAN", "program": "The DFT code and BoltzTraP2 26.3.1", "known_error": "In our tests on 28 metals, its plasma frequencies missed the measured ones by 13% in the median and were mostly too high, most of all in the magnets Fe and FeSn, at 1.7 and 2.6 times the measured."}, "notes": ["BoltzTraP2 interpolated the bands from 356 irreducible k-points. The sums over the Fermi surface are at 300 K, without spin–orbit coupling. The plasma frequency is Drude's, unscreened. All electrons are taken to have one mean free path λ, which isn't calculated. Correlations that make electrons heavier are left out.", "These are the figures of the magnetic order that is given, and can change much with that order.", "The remaining notes are on the crystal's structure and ground state.", "r²SCAN puts the magnetic metals Cr, Fe and Co too low in energy beside many of their compounds, so one that has been made can seem unstable, most of all where that element is among its competing phases.", "r²SCAN can give a metal moments that are too large, or that the real one lacks, and can choose the wrong order."], "structure": {"cell": {"a": 3.764, "c": 3.705}, "sites": [["V", "1a", 0, 0, 0], ["Fe", "2e", 0, 0.5, 0.5], ["Pd", "1c", 0.5, 0.5, 0]], "relaxed_in": "r²SCAN", "starting_structure": "a calculated one from the Alexandria database"}, "values": {"plasma_frequency_eV": 4.35, "rms_fermi_velocity_1e5_m_per_s": 4.15, "resistivity_times_mean_free_path_1e-16_ohm_m2": 11.9, "lowest_plasma_frequency_eV": 4.29, "highest_plasma_frequency_eV": 4.38, "resistivity_times_mean_free_path_along_best_axis_1e-16_ohm_m2": 11.6, "resistivity_times_mean_free_path_along_worst_axis_1e-16_ohm_m2": 12.6, "spin_polarisation_of_current_percent": -44}, "ground_state": {"method": "r²SCAN", "program": "dft", "energy_above_hull_meV_per_atom": 64, "magnetic_order": "ferrimagnetic"}, "notes_on_the_results": {"notes": ["The plasma frequency is 4.38 eV in the ab plane and 4.29 along c, with a root mean square of 4.35.", "The resistivity times λ is 11.6 × 10⁻¹⁶ Ω m² in the ab plane and 12.6 along c, with a harmonic mean of 11.9.", "The mean plasma frequency is 2.29 eV for the majority spin and 3.70 eV for the minority spin, which add in squares. In these sums the two spins have 0.04 and 0.51 states per eV and atom, with root-mean-square velocities of 8.46 and 3.65 × 10⁵ m/s. With one relaxation time, the current's spin polarisation is 44%, in favour of the minority spin."]}, "run_times": {"this_property": ["r²SCAN single point with band energies (4 atoms, 3,888 k-points, bands at 135 k-points, spin-polarised): 27 s on 4 vCPUs (AMD EPYC).", "r²SCAN single point with band energies, 2 runs (4 atoms, 3,888 k-points, spin-polarised): 14 s (bands at 356 k-points) and 15 s (bands at 320 k-points) on 16 vCPUs (AMD EPYC).", "BoltzTraP2, band interpolation and Boltzmann transport, 2 runs (4 atoms): 18 s (9 bands, 135 irreducible k-points) and 25 s (10 bands, 356 irreducible k-points) on 4 vCPUs (AMD EPYC).", "Together these used 12 vCPU-minutes."]}}